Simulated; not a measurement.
{"formula": "CsK3Cd2Sn2", "space_group": "Pm", "property": "refractive index and optical absorption", "method": {"name": "r²SCAN by independent particles, moved to HSE06's gap, without excitons, local fields, phonons or spin–orbit coupling", "program": "our DFT code", "known_error": "In our tests on 54 crystals with direct gaps over 1.2 eV, it missed the refractive index measured below the gap by 3% on average, while Abbe numbers were about a quarter too high, and absorption near the edge was often only half the measured."}, "caution": "The crystal's structure or ground state is in some doubt; see the notes after the results.", "values": {"refractive_index_at_long_wavelengths": 3.31, "electronic_permittivity": 11.0, "refractive_index_at_589_nm": 3.81, "refractive_index_at_589_nm_by_polarisation": {"at 23° from c": 2.88, "along b": 3.93, "at 38° from a": 4.45}, "birefringence_at_long_wavelengths": 0.809, "birefringence_at_589_nm": 1.572, "abbe_number": null, "onset_of_direct_absorption_at_1_per_μm_eV": 0.76, "onset_above_band_gap_eV": 0.33, "onset_of_direct_absorption_at_10_per_μm_eV": 1.58, "direct_absorption_at_589_nm_per_μm": 45, "efficiency_of_an_ideal_solar_cell_0.5_μm_thick_by_direct_absorption_percent": 9.2}, "structure": {"cell": {"a": 6.906, "b": 6.578, "c": 7.342, "beta": 104.96}, "sites": [["Cs", "1a", 0, 0, 0], ["K", "1a", 0.347, 0, 0.6666], ["K", "1b", 0.0801, 0.5, 0.3652], ["K", "1b", 0.7288, 0.5, 0.6954], ["Cd", "2c", 0.5458, 0.2509, 0.1824], ["Sn", "1a", 0.7816, 0, 0.4554], ["Sn", "1b", 0.2961, 0.5, 0.9179]], "relaxed_in": "r²SCAN", "starting_structure": "a calculated one from the Open Quantum Materials Database"}, "ground_state": {"method": "r²SCAN", "program": "our DFT code", "energy_above_hull_meV_per_atom": 12, "magnetic_order": "none"}, "repeats": [{"of": "an absorption spectrum", "report": ["Where the record gives no value, any figure that this repeat has for it isn't a value either.", "Optical spectrum by independent particles, in VASP with r²SCAN, on the structure that r²SCAN relaxed in our DFT code, without excitons, local fields, phonons or spin–orbit coupling. It takes from our DFT code what the highest bands add to ε₁. VASP's own direct gap at our DFT code's k-point is 0.52 eV, against 0.52 in our DFT code. VASP's spectrum is moved to the first run's gaps in HSE06, which weren't repeated here. VASP's usual k-meshes left some of the spectrum's values unsettled, so they are all from a denser run.", "It gives: Kane energy of the transition across the least direct gap, 0.18 eV; photon energy at which absorption reaches 1 per μm, 0.81 eV; height of the onset of absorption above the band gap, 0.38 eV; absorption coefficient at 589 nm, 42.40 per μm; spread of the onset of absorption between polarisations, 0.15 eV; birefringence at 589 nm, 1.371; electronic permittivity by independent particles, 10.86; limiting solar efficiency of a film 500 nm thick, 8.8%.", "The following aren't converged in VASP, but are given, since they differ from our DFT code's by far more than they change between VASP's k-meshes: birefringence at 589 nm (1.352 on the coarser mesh).", "What follows moves so much on a coarser k-mesh that VASP's result doesn't count as converged, and so it is set aside: refractive index at 589 nm, 3.69 (3.65 on the coarser); long-wave birefringence by independent particles, 0.812 (0.803 on the coarser)."]}], "notes_on_the_results": {"notes": ["Every transition is moved up by 0.17 eV, which makes the least direct gap 0.70 eV, as in HSE06. The band gap in HSE06 is 0.43 eV, and without phonons nothing is absorbed between the two.", "The transition across r²SCAN's least direct gap, at Γ, is weak: its Kane energy 2|p|²/m is 0.18 eV, as a mean over polarisations. The first transition at that point whose mean Kane energy is 1 eV or more lies 0.90 eV higher.", "Some polarisation reaches 1 per μm at 0.70 eV, and at 0.93 eV all of them do, a spread of 0.23 eV. The first polarisation lies at 19° from c and the last along b, 90° apart.", "Up to 8 eV, the mean ε₂, smoothed by 0.1 eV, has peaks of 2.4 at 1.0 eV, 18 at 2.3 eV and 5.5 at 4.7 eV.", "Light of 589 nm lies above the direct gap, so the index there is the real part of a complex one, which we haven't tested and which can change fast with the wavelength. The mean index doesn't rise from 656 nm to 486, where it is 4.21 and 2.89, so it has no Abbe number.", "Sunlight (AM1.5G) offers 66.8 mA/cm² above the band gap of 0.43 eV, of which a film 500 nm thick on a mirror, with no reflection at its front, absorbs 57.1 by direct transitions. With only the radiative loss of a perfect absorber with that gap, a film's efficiency would be 9.2%.", "The onsets share the error of HSE06's gap. In our tests on 27 semiconductors to which it gave under 1 eV, HSE06 missed the measured gap by 0.2 eV on average.", "The remaining notes are on the crystal's structure and ground state.", "In r²SCAN, a gap as narrow as this crystal's is often half the real one, or less."]}, "run_times": {"this_property": ["Our DFT code, HSE06 single point with band energies (8 atoms, 40 k-points, bands at 6 k-points): 38 s on 16 vCPUs (Intel Xeon).", "Our DFT code, r²SCAN single point with independent-particle optics (8 atoms, 96 k-points, 48-point k-mesh for the optics, 106 bands, k·p interpolation between the k-points): 86 s on 4 vCPUs (Intel Xeon).", "Our DFT code, r²SCAN single point with independent-particle optics (8 atoms, 96 k-points, 1 k-point for the optics, 15 empty bands): 50 s on 4 vCPUs (Intel Xeon).", "Together these used 19 vCPU-minutes."]}}